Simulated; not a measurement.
{"material": "NbCrN on ZnO(0001)", "family": "contacts to zinc oxide and gallium oxide", "design": {"semiconductor": "ZnO", "face": "(0001)", "contact": "NbCrN"}, "name": "NbCrN on ZnO(0001)", "semiconductor": "ZnO", "semiconductor_face": "(0001)", "contact": "NbCrN", "contact_structure": "relaxed from COD 1528599", "contact_space_group": "P4/nmm", "spin": "none, so any magnetic order is left out", "terminating_element": null, "segregated_element": null, "method": "Periodic cells of alternating semiconductor and contact, each with two interfaces and its own orientation of the contact, which takes the strain. The learned potential PET-MAD chose each cell's endings and arrangement. Our DFT code then relaxed all but the semiconductor's middle in r²SCAN (PAW, 480 eV). A barrier joins r²SCAN's Fermi level to the bulk's HSE06 band edges through the electrostatic potential in that middle, with spin–orbit coupling in the valence edge. It is the named face's, and the interface energy is the mean of that face's and the opposite one's. The interface energy is against the bulk semiconductor and the strained contact, whose strain energy is the learned potential's, at the chemical potentials given, which are in the middle of any range that is left free, and against the pure element for any added atoms. That with no reservoir has each cell at the potentials that favour it least, of those that the two crystals allow. A relaxation has settled once its forces are under 0.12 eV/Å and the next step promises under 0.03 eV, or once they are under 0.35 eV/Å and two steps have gained under 0.03 eV.", "check_against_measurements": {"summary": "This method failed its comparison with measurements on such contacts. Against published electron barriers of 28 contacts on ZnO and β-Ga₂O₃, it was 0.57 eV off (root mean square), and 0.28 eV too low on average. The difference between two contacts was 0.75 eV off, which is worse than the 0.25 eV of predicting none, as it makes barriers vary with the metal far more than measured ones do. Compounds and interface energies are unchecked. That comparison came before the search was made to favour stoichiometric faces, and a rerun of most of its cases was still worse than predicting none. The calculated gaps of ZnO and β-Ga₂O₃ are only 2.50 and 4.19 eV, against a measured 3.35 (as quoted in Allen's thesis, University of Canterbury, 2008) and 4.88 (as quoted by Mock et al., Physical Review B 96, 245205, 2017), so hole barriers are probably too low. So these values are this method's, and aren't known to be a real contact's.", "properties": {}}, "notes": ["on this polar face the barrier is rough, as the potential's slope in the semiconductor's middle is followed in a straight line to the face", "every interface is clean and at 0 K; the search lets the outer 3 to 4 Å of each crystal mix, which for a reactive metal can take up most or all of the contact, as that may be only 11 Å thick", "the search is short and can miss the lowest arrangement, and the barriers have no image lowering or band bending", "the k-mesh is shifted to leave out the zone's centre, so states at a band's very edge aren't sampled; a negative barrier means that the Fermi level lies in the band, and its size is rough", "VASP supplied the band edges' small steps from the k-mesh to the true extrema, and the spin–orbit shift", "the search could add or remove outer atoms, so the element that meets the contact needn't be the one that usually ends this face"], "caution": "Some of these results are doubtful; see the notes after them.", "electron_barrier_eV": -0.65, "hole_barrier_eV": 3.15, "hse06_band_gap_eV": 2.5, "interface_energy_J_per_m2": -2.92, "interface_energy_with_no_reservoir_J_per_m2": 0.53, "values_are": "means over the cells", "cells_without_a_result": 0, "barrier_standard_error_eV": 0.27, "barrier_standard_error_is": "from the 0.27 eV by which such a contact's cells usually scatter", "chemical_potentials_against_the_elements_eV": {"Zn": -1.64, "O": -1.64, "Nb": -0.89, "Cr": -0.89, "N": -0.89}, "cells": [{"contact_face": "(001)", "contact_strains_percent": [-5.8, -6.8], "area_angstrom2": 63.6, "formula": "Cr32N48Nb48O64Zn56", "electron_barrier_eV": -0.65, "hole_barrier_eV": 3.15, "interface_energy_J_per_m2": -2.92, "rough_electron_barrier_at_the_opposite_face_eV": -0.4, "depth_of_the_deepest_atom_whose_bonding_differs_from_the_bulks_angstrom": 5.2, "k_mesh": [6, 2, 1], "largest_force_eV_per_angstrom": 0.16, "relaxation_settled": true, "thickest_mixed_layer_angstrom": 1.0, "contact_atoms": 128, "contact_atoms_over_3.6_angstrom_from_the_semiconductors": 96, "structure_from_the_learned_potential": {"lattice_angstrom": [[0.0, 5.61, 0.0], [-11.336, -2.805, 0.0], [0.638, 2.764, 42.94]], "species": ["Nb", "Nb", "Nb", "Nb", "Nb", "Nb", "Nb", "Nb", "N", "N", "N", "N", "N", "N", "N", "N", "N", "N", "N", "N", "N", "N", "N", "N", "Nb", "Nb", "Nb", "Nb", "Nb", "Nb", "Nb", "O", "O", "O", "O", "O", "O", "O", "O", "Zn", "Zn", "Zn", "Zn", "Zn", "Zn", "Zn", "O", "O", "O", "O", "O", "O", "O", "Zn", "Zn", "Zn", "Zn", "Zn", "Zn", "Zn", "O", "O", "O", "O", "O", "O", "O", "Zn", "Zn", "Zn", "Zn", "Zn", "Zn", "Zn", "O", "O", "O", "O", "O", "O", "O", "Zn", "Zn", "Zn", "Zn", "Zn", "Zn", "Zn", "O", "O", "O", "O", "O", "O", "O", "Zn", "Zn", "Zn", "Zn", "Zn", "Zn", "Zn", "O", "O", "O", "O", "O", "O", "O", "Zn", "Zn", "Zn", "Zn", "Zn", "Zn", "Zn", "O", "O", "O", "O", "O", "O", "O", "Zn", "Zn", "Zn", "Zn", "Zn", "Zn", "Zn", "Zn", "Zn", "O", "O", "O", "O", "O", "Zn", "O", "Zn", "Zn", "Zn", "Zn", "Nb", "O", "O", "O", "O", "O", "O", "O", "O", "Nb", "Nb", "Nb", "Nb", "Nb", "Nb", "Nb", "Nb", "N", "N", "N", "N", "N", "N", "N", "N", "N", "N", "N", "N", "N", "N", "N", "N", "Nb", "Nb", "Nb", "Nb", "Nb", "Nb", "Nb", "Nb", "Cr", "Cr", "Cr", "Cr", "Cr", "Cr", "Cr", "Cr", "Cr", "Cr", "Cr", "Cr", "Cr", "Cr", "Cr", "Cr", "Nb", "Nb", "Nb", "Nb", "Nb", "Nb", "Nb", "Nb", "N", "N", "N", "N", "N", "N", "N", "N", "N", "N", "N", "N", "N", "N", "N", "N", "Nb", "Nb", "Nb", "Nb", "Nb", "Nb", "Nb", "Nb", "Cr", "Cr", "Cr", "Cr", "Cr", "Cr", "Cr", "Cr", "Cr", "Cr", "Cr", "Cr", "Cr", "Cr", "Cr", "Cr"], "cartesian_positions_angstrom": [[-2.646, 1.863, -15.79], [-5.458, -0.942, -15.789], [-2.645, 4.661, -15.782], [-8.308, 1.862, -15.807], [-5.459, 1.856, -15.783], [-11.132, 1.861, -15.807], [-11.131, -0.943, -15.805], [-8.309, -0.943, -15.804], [-9.719, 0.459, -15.608], [-9.719, -2.345, -15.581], [-6.879, 0.457, -15.541], [-1.224, 3.262, -15.542], [-4.053, 3.262, -15.522], [-4.051, 0.457, -15.523], [-1.225, 0.46, -15.484], [-6.878, 3.264, -15.484], [-11.115, 1.813, -13.564], [-8.326, 1.812, -13.564], [-11.112, -0.872, -13.529], [-8.332, -0.874, -13.527], [-5.459, 1.866, -13.381], [-2.646, 4.67, -13.38], [-2.654, 1.837, -13.372], [-5.453, -0.968, -13.374], [-7.066, 3.269, -13.09], [-1.041, 0.466, -13.092], [-9.72, 0.492, -12.863], [-1.181, 3.27, -12.764], [-6.923, 0.465, -12.767], [-4.037, 3.236, -12.619], [-4.071, 0.431, -12.616], [-11.007, 0.577, -11.236], [-8.429, 0.583, -11.233], [-0.801, 0.521, -11.21], [-7.304, 3.324, -11.206], [-2.279, 3.242, -11.1], [-5.82, 0.438, -11.102], [-4.752, 3.054, -10.721], [-3.352, 0.249, -10.716], [-9.706, 2.057, -10.247], [-8.528, -1.172, -10.169], [-10.899, -1.184, -10.174], [-6.366, 2.03, -10.1], [-1.736, 4.835, -10.099], [-3.21, 2.014, -9.933], [-4.891, -0.792, -9.933], [-9.714, 1.798, -8.258], [-8.071, -0.957, -8.249], [-0.023, 1.846, -8.253], [-6.48, 1.889, -8.201], [-1.616, 4.694, -8.201], [-3.233, 1.908, -8.043], [-4.863, -0.897, -8.043], [-9.716, -0.043, -7.556], [-8.141, 2.793, -7.54], [-11.29, 2.791, -7.542], [-1.547, 2.825, -7.5], [-6.548, 0.022, -7.498], [-3.206, 0.019, -7.436], [-4.891, 2.824, -7.435], [-9.717, -0.011, -5.591], [-6.498, 0.009, -5.548], [-8.11, 2.801, -5.585], [-3.227, 0.006, -5.501], [-4.87, 2.811, -5.501], [0.012, -0.004, -5.587], [-1.599, 2.814, -5.549], [0.012, 1.858, -4.896], [-8.111, -0.947, -4.896], [-9.717, 1.851, -4.901], [-4.872, -0.914, -4.886], [-6.502, 1.874, -4.884], [-1.597, 4.678, -4.885], [-3.226, 1.89, -4.886], [0.0, 1.87, -2.929], [-8.097, -0.935, -2.929], [-9.716, 1.87, -2.929], [-4.858, -0.935, -2.929], [-6.478, 1.87, -2.929], [-1.619, 4.675, -2.929], [-3.239, 1.87, -2.929], [-9.716, 0.0, -2.296], [-6.478, 0.0, -2.296], [-8.097, 2.805, -2.296], [-3.239, 0.0, -2.296], [-4.858, 2.805, -2.296], [0.0, 0.0, -2.296], [-1.619, 2.805, -2.296], [-9.716, 0.0, -0.316], [-6.478, 0.0, -0.316], [-8.097, 2.805, -0.316], [-3.239, 0.0, -0.316], [-4.858, 2.805, -0.316], [0.0, 0.0, -0.316], [-1.619, 2.805, -0.316], [0.0, 1.87, 0.316], [-8.097, -0.935, 0.316], [-9.716, 1.87, 0.316], [-4.858, -0.935, 0.316], [-6.478, 1.87, 0.316], [-1.619, 4.675, 0.316], [-3.239, 1.87, 0.316], [0.0, 1.87, 2.296], [-8.097, -0.935, 2.296], [-9.716, 1.87, 2.296], [-4.858, -0.935, 2.296], [-6.478, 1.87, 2.296], [-1.619, 4.675, 2.296], [-3.239, 1.87, 2.296], [-9.716, 0.0, 2.929], [-6.478, 0.0, 2.929], [-8.097, 2.805, 2.929], [-3.239, 0.0, 2.929], [-4.858, 2.805, 2.929], [0.0, 0.0, 2.929], [-1.619, 2.805, 2.929], [-9.741, -0.016, 4.926], [-6.455, -0.035, 4.915], [-8.08, 2.8, 4.919], [-3.245, 0.018, 4.933], [-4.859, 2.813, 4.924], [-0.017, -0.012, 4.965], [-1.667, 2.844, 4.923], [-0.046, 1.89, 5.458], [-8.099, -0.929, 5.51], [-9.698, 1.855, 5.497], [-4.841, -0.935, 5.559], [-6.476, 1.829, 5.474], [-1.655, 4.684, 5.587], [-3.267, 1.883, 5.522], [-2.224, 1.27, 7.794], [-4.548, 2.352, 7.843], [-8.015, -0.906, 7.476], [-11.727, -0.909, 7.456], [-9.504, 1.93, 7.487], [-6.317, 1.74, 7.468], [-4.776, -1.146, 7.557], [-9.089, 0.299, 8.531], [-1.771, 4.829, 7.622], [-7.781, 2.866, 8.07], [-10.726, 3.236, 8.11], [-6.333, -0.06, 8.313], [-0.585, 3.522, 8.53], [-3.39, 4.647, 9.048], [-7.62, 0.411, 9.89], [-10.517, 0.435, 9.868], [-7.656, 3.2, 9.964], [-10.52, -2.379, 9.984], [-4.792, 0.332, 9.872], [-4.698, 3.216, 9.878], [-2.044, 3.293, 9.913], [-2.109, 0.436, 9.914], [-7.654, -1.004, 11.432], [-7.654, 1.821, 11.448], [-10.508, -0.99, 11.468], [-10.505, 1.84, 11.47], [-4.81, 1.817, 11.423], [-2.012, 1.819, 11.467], [-4.807, -0.999, 11.522], [-2.013, 4.641, 11.569], [-9.077, 0.413, 12.155], [-9.078, 3.222, 12.203], [-6.236, 3.199, 12.188], [-6.244, 0.416, 12.17], [-0.572, 3.22, 12.19], [-0.579, 0.439, 12.222], [-3.411, 3.19, 12.239], [-3.43, 0.448, 12.24], [-1.996, 4.626, 14.237], [-4.83, -0.986, 14.249], [-7.663, -0.985, 14.25], [-7.663, 1.819, 14.256], [-10.496, 1.82, 14.253], [-10.497, -0.983, 14.264], [-1.996, 1.82, 14.288], [-4.83, 1.82, 14.292], [-9.079, 3.223, 14.501], [-9.079, 0.417, 14.499], [-6.247, 0.417, 14.498], [-6.248, 3.22, 14.503], [-0.578, 3.223, 14.509], [-0.577, 0.419, 14.514], [-3.414, 3.221, 14.521], [-3.415, 0.419, 14.524], [-10.496, 1.823, 16.336], [-1.994, 4.628, 16.336], [-4.831, -0.982, 16.338], [-7.662, -0.982, 16.334], [-10.494, -0.981, 16.34], [-1.994, 1.824, 16.351], [-4.832, 1.823, 16.352], [-7.663, 1.823, 16.336], [-0.577, 3.225, 17.637], [-3.412, 3.225, 17.641], [-6.246, 3.224, 17.636], [-9.079, 3.224, 17.634], [-0.577, 0.419, 17.638], [-3.412, 0.418, 17.641], [-6.247, 0.419, 17.636], [-9.079, 0.42, 17.633], [-10.499, 1.82, 19.392], [-1.998, 4.625, 19.396], [-4.83, -0.985, 19.396], [-7.664, -0.985, 19.391], [-10.499, -0.985, 19.393], [-1.997, 1.82, 19.397], [-4.831, 1.82, 19.398], [-7.664, 1.82, 19.392], [-0.58, 3.223, 19.796], [-3.414, 3.222, 19.799], [-6.247, 3.223, 19.794], [-9.081, 3.222, 19.792], [-0.58, 0.417, 19.795], [-3.414, 0.417, 19.799], [-6.247, 0.417, 19.795], [-9.081, 0.418, 19.791], [-10.501, 1.821, 21.855], [-1.999, 4.626, 21.865], [-4.83, -0.984, 21.866], [-7.662, -0.983, 21.855], [-10.502, -0.983, 21.855], [-1.998, 1.821, 21.866], [-4.83, 1.822, 21.866], [-7.662, 1.821, 21.855], [-0.581, 3.223, 22.266], [-3.414, 3.223, 22.272], [-6.247, 3.223, 22.266], [-9.082, 3.223, 22.249], [-0.581, 0.418, 22.265], [-3.414, 0.418, 22.272], [-6.246, 0.418, 22.266], [-9.082, 0.418, 22.253], [-10.5, 1.822, 24.011], [-1.995, 4.626, 24.027], [-4.83, -0.982, 24.027], [-7.661, -0.982, 24.012], [-10.5, -0.982, 24.012], [-1.995, 1.823, 24.027], [-4.83, 1.822, 24.027], [-7.661, 1.822, 24.012], [-0.583, 3.224, 25.343], [-3.41, 3.224, 25.325], [-6.239, 3.224, 25.316], [-9.08, 3.225, 25.278], [-0.586, 0.419, 25.316], [-3.415, 0.419, 25.325], [-6.243, 0.419, 25.344], [-9.08, 0.42, 25.283]]}, "structure_relaxed_in_r2scan": {"lattice_angstrom": [[0.0, 5.61, 0.0], [-11.336, -2.805, 0.0], [0.64, 2.789, 42.934]], "species": ["Nb", "Nb", "Nb", "Nb", "Nb", "Nb", "Nb", "Nb", "N", "N", "N", "N", "N", "N", "N", "N", "N", "N", "N", "N", "N", "N", "N", "N", "Nb", "Nb", "Nb", "Nb", "Nb", "Nb", "Nb", "O", "O", "O", "O", "O", "O", "O", "O", "Zn", "Zn", "Zn", "Zn", "Zn", "Zn", "Zn", "O", "O", "O", "O", "O", "O", "O", "Zn", "Zn", "Zn", "Zn", "Zn", "Zn", "Zn", "O", "O", "O", "O", "O", "O", "O", "Zn", "Zn", "Zn", "Zn", "Zn", "Zn", "Zn", "O", "O", "O", "O", "O", "O", "O", "Zn", "Zn", "Zn", "Zn", "Zn", "Zn", "Zn", "O", "O", "O", "O", "O", "O", "O", "Zn", "Zn", "Zn", "Zn", "Zn", "Zn", "Zn", "O", "O", "O", "O", "O", "O", "O", "Zn", "Zn", "Zn", "Zn", "Zn", "Zn", "Zn", "O", "O", "O", "O", "O", "O", "O", "Zn", "Zn", "Zn", "Zn", "Zn", "Zn", "Zn", "Zn", "Zn", "O", "O", "O", "O", "O", "Zn", "O", "Zn", "Zn", "Zn", "Zn", "Nb", "O", "O", "O", "O", "O", "O", "O", "O", "Nb", "Nb", "Nb", "Nb", "Nb", "Nb", "Nb", "Nb", "N", "N", "N", "N", "N", "N", "N", "N", "N", "N", "N", "N", "N", "N", "N", "N", "Nb", "Nb", "Nb", "Nb", "Nb", "Nb", "Nb", "Nb", "Cr", "Cr", "Cr", "Cr", "Cr", "Cr", "Cr", "Cr", "Cr", "Cr", "Cr", "Cr", "Cr", "Cr", "Cr", "Cr", "Nb", "Nb", "Nb", "Nb", "Nb", "Nb", "Nb", "Nb", "N", "N", "N", "N", "N", "N", "N", "N", "N", "N", "N", "N", "N", "N", "N", "N", "Nb", "Nb", "Nb", "Nb", "Nb", "Nb", "Nb", "Nb", "Cr", "Cr", "Cr", "Cr", "Cr", "Cr", "Cr", "Cr", "Cr", "Cr", "Cr", "Cr", "Cr", "Cr", "Cr", "Cr"], "cartesian_positions_angstrom": [[-2.643, 1.837, -15.8], [-5.46, -0.968, -15.799], [-2.643, 4.632, -15.799], [-8.31, 1.829, -15.827], [-5.459, 1.827, -15.798], [-11.129, 1.828, -15.828], [-11.129, -0.968, -15.819], [-8.309, -0.968, -15.818], [-9.719, 0.43, -15.65], [-9.719, -2.374, -15.639], [-6.878, 0.431, -15.521], [-1.225, 3.234, -15.522], [-4.053, 3.234, -15.515], [-4.049, 0.43, -15.518], [-1.221, 0.43, -15.48], [-6.882, 3.234, -15.479], [-11.094, 1.782, -13.566], [-8.351, 1.787, -13.564], [-11.104, -0.904, -13.533], [-8.329, -0.9, -13.534], [-5.454, 1.835, -13.397], [-2.648, 4.639, -13.401], [-2.664, 1.818, -13.386], [-5.439, -0.983, -13.39], [-7.081, 3.223, -13.151], [-1.021, 0.42, -13.152], [-9.72, 0.458, -12.848], [-1.166, 3.246, -12.766], [-6.938, 0.445, -12.766], [-4.043, 3.214, -12.663], [-4.06, 0.406, -12.654], [-10.99, 0.586, -11.204], [-8.447, 0.586, -11.204], [-0.824, 0.543, -11.235], [-7.279, 3.344, -11.234], [-2.226, 3.237, -11.09], [-5.876, 0.427, -11.09], [-4.717, 3.038, -10.746], [-3.385, 0.235, -10.741], [-9.717, 2.06, -10.232], [-8.524, -1.191, -10.185], [-10.91, -1.192, -10.185], [-6.358, 2.046, -10.116], [-1.741, 4.854, -10.114], [-3.184, 1.996, -9.962], [-4.916, -0.813, -9.961], [-9.716, 1.807, -8.246], [-8.071, -0.949, -8.25], [-0.027, 1.856, -8.25], [-6.472, 1.901, -8.21], [-1.626, 4.706, -8.21], [-3.231, 1.909, -8.068], [-4.868, -0.896, -8.067], [-9.717, -0.04, -7.562], [-8.136, 2.802, -7.545], [-11.297, 2.802, -7.545], [-1.556, 2.837, -7.508], [-6.541, 0.032, -7.508], [-3.217, 0.023, -7.444], [-4.881, 2.827, -7.443], [-9.716, -0.01, -5.592], [-6.497, 0.013, -5.554], [-8.108, 2.803, -5.585], [-3.23, 0.009, -5.508], [-4.868, 2.814, -5.508], [0.011, -0.001, -5.585], [-1.6, 2.818, -5.554], [0.011, 1.863, -4.9], [-8.108, -0.942, -4.9], [-9.716, 1.854, -4.906], [-4.873, -0.911, -4.889], [-6.498, 1.877, -4.888], [-1.599, 4.682, -4.888], [-3.225, 1.894, -4.889], [0.0, 1.87, -2.929], [-8.097, -0.935, -2.929], [-9.716, 1.87, -2.929], [-4.858, -0.935, -2.929], [-6.478, 1.87, -2.929], [-1.619, 4.675, -2.929], [-3.239, 1.87, -2.929], [-9.716, 0.0, -2.296], [-6.478, 0.0, -2.296], [-8.097, 2.805, -2.296], [-3.239, 0.0, -2.296], [-4.858, 2.805, -2.296], [0.0, 0.0, -2.296], [-1.619, 2.805, -2.296], [-9.716, 0.0, -0.316], [-6.478, 0.0, -0.316], [-8.097, 2.805, -0.316], [-3.239, 0.0, -0.316], [-4.858, 2.805, -0.316], [0.0, 0.0, -0.316], [-1.619, 2.805, -0.316], [0.0, 1.87, 0.316], [-8.097, -0.935, 0.316], [-9.716, 1.87, 0.316], [-4.858, -0.935, 0.316], [-6.478, 1.87, 0.316], [-1.619, 4.675, 0.316], [-3.239, 1.87, 0.316], [0.0, 1.87, 2.296], [-8.097, -0.935, 2.296], [-9.716, 1.87, 2.296], [-4.858, -0.935, 2.296], [-6.478, 1.87, 2.296], [-1.619, 4.675, 2.296], [-3.239, 1.87, 2.296], [-9.716, 0.0, 2.929], [-6.478, 0.0, 2.929], [-8.097, 2.805, 2.929], [-3.239, 0.0, 2.929], [-4.858, 2.805, 2.929], [0.0, 0.0, 2.929], [-1.619, 2.805, 2.929], [-9.747, -0.009, 4.922], [-6.44, -0.04, 4.903], [-8.086, 2.797, 4.914], [-3.231, 0.025, 4.936], [-4.844, 2.816, 4.92], [-0.022, -0.008, 4.963], [-1.67, 2.845, 4.928], [-0.045, 1.892, 5.482], [-8.099, -0.92, 5.489], [-9.71, 1.861, 5.509], [-4.826, -0.93, 5.571], [-6.469, 1.833, 5.454], [-1.646, 4.682, 5.623], [-3.261, 1.881, 5.549], [-2.253, 1.31, 7.852], [-4.556, 2.377, 7.872], [-8.016, -0.89, 7.443], [-11.734, -0.928, 7.478], [-9.544, 1.933, 7.499], [-6.31, 1.749, 7.431], [-4.753, -1.13, 7.565], [-9.105, 0.29, 8.513], [-1.738, 4.821, 7.661], [-7.796, 2.869, 8.006], [-10.796, 3.196, 8.193], [-6.322, -0.054, 8.276], [-0.574, 3.483, 8.585], [-3.374, 4.655, 9.076], [-7.596, 0.398, 9.825], [-10.494, 0.422, 9.906], [-7.634, 3.192, 9.894], [-10.519, -2.382, 10.051], [-4.807, 0.305, 9.854], [-4.676, 3.212, 9.852], [-2.038, 3.323, 9.946], [-2.124, 0.442, 9.941], [-7.609, -1.012, 11.363], [-7.63, 1.813, 11.378], [-10.482, -0.993, 11.537], [-10.481, 1.828, 11.564], [-4.826, 1.811, 11.421], [-2.032, 1.823, 11.555], [-4.855, -1.002, 11.539], [-2.029, 4.642, 11.622], [-9.033, 0.407, 12.152], [-9.029, 3.217, 12.211], [-6.249, 3.178, 12.196], [-6.257, 0.422, 12.184], [-0.568, 3.212, 12.189], [-0.587, 0.442, 12.231], [-3.439, 3.192, 12.246], [-3.456, 0.446, 12.247], [-1.995, 4.622, 14.178], [-4.828, -0.99, 14.221], [-7.66, -0.99, 14.26], [-7.659, 1.815, 14.267], [-10.493, 1.816, 14.177], [-10.494, -0.988, 14.197], [-1.994, 1.817, 14.224], [-4.828, 1.816, 14.276], [-9.071, 3.218, 14.506], [-9.072, 0.413, 14.501], [-6.247, 0.413, 14.514], [-6.247, 3.215, 14.521], [-0.573, 3.219, 14.509], [-0.574, 0.416, 14.515], [-3.415, 3.217, 14.533], [-3.415, 0.416, 14.532], [-10.495, 1.816, 16.315], [-1.991, 4.621, 16.322], [-4.829, -0.988, 16.339], [-7.661, -0.989, 16.343], [-10.493, -0.988, 16.321], [-1.99, 1.817, 16.335], [-4.83, 1.816, 16.355], [-7.664, 1.814, 16.347], [-0.576, 3.219, 17.621], [-3.409, 3.22, 17.633], [-6.244, 3.219, 17.635], [-9.081, 3.218, 17.624], [-0.576, 0.413, 17.622], [-3.409, 0.412, 17.633], [-6.244, 0.413, 17.634], [-9.081, 0.414, 17.623], [-10.497, 1.816, 19.38], [-1.994, 4.621, 19.385], [-4.827, -0.989, 19.392], [-7.661, -0.989, 19.388], [-10.497, -0.989, 19.38], [-1.994, 1.816, 19.386], [-4.826, 1.816, 19.394], [-7.661, 1.816, 19.388], [-0.578, 3.219, 19.792], [-3.41, 3.219, 19.802], [-6.244, 3.219, 19.801], [-9.08, 3.218, 19.789], [-0.578, 0.414, 19.792], [-3.409, 0.414, 19.802], [-6.244, 0.414, 19.801], [-9.08, 0.414, 19.788], [-10.499, 1.816, 21.834], [-1.996, 4.621, 21.85], [-4.826, -0.988, 21.852], [-7.66, -0.988, 21.836], [-10.499, -0.988, 21.833], [-1.996, 1.817, 21.851], [-4.826, 1.816, 21.853], [-7.66, 1.816, 21.836], [-0.578, 3.219, 22.253], [-3.411, 3.219, 22.264], [-6.244, 3.219, 22.252], [-9.08, 3.219, 22.237], [-0.578, 0.414, 22.25], [-3.41, 0.414, 22.264], [-6.245, 0.414, 22.255], [-9.08, 0.414, 22.236], [-10.5, 1.816, 23.998], [-1.994, 4.621, 24.022], [-4.828, -0.989, 24.022], [-7.659, -0.988, 23.998], [-10.5, -0.988, 23.997], [-1.994, 1.817, 24.021], [-4.828, 1.816, 24.022], [-7.659, 1.816, 23.999], [-0.58, 3.219, 25.329], [-3.408, 3.218, 25.318], [-6.239, 3.219, 25.309], [-9.079, 3.218, 25.251], [-0.584, 0.414, 25.308], [-3.415, 0.413, 25.318], [-6.242, 0.414, 25.33], [-9.079, 0.415, 25.258]]}}], "notes_on_the_results": {"known_limit": "This design's search didn't favour stoichiometric faces.", "notes": ["in cell 1 one or more of the contact's atoms have at least four O neighbours, as in their oxide, which the mixed layer's thickness can miss; the barrier is that of this reacted interface", "in cell 1 the two interfaces together hold much more O than the semiconductor's formula gives, as the search could add and remove atoms; a real contact with less O to draw on could have another barrier", "at electron barriers under 0.37 eV the Fermi level is inside r²SCAN's own conduction band, whose electrons may hold the barrier up", "a negative interface energy may mean that the two crystals gain by reacting, or may come from where a free chemical potential was put in its range. The barrier is that of the arrangements found, and another search could give a different one", "the search could add or remove atoms at the chemical potentials given, as if from a reservoir, and the interface energy includes what that gained; had the two crystals been their only source, with pure elements left over, the same cells would give 0.53 J/m², or less if those elements reacted in turn"]}, "run_times": ["structure search with the learned potential PET-MAD (248 atoms): 1,688 s on 16 vCPUs (AMD EPYC).", "r²SCAN relaxation in our DFT code (248 atoms): 1,890 s on 16 vCPUs (Intel Xeon).", "r²SCAN single point in our DFT code (248 atoms): 317 s on 60 vCPUs (AMD EPYC)."]}